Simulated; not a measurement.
{"material": "amorphous Sn₆₄Zn₂₅Ge₁₁ oxide", "family": "amorphous oxide semiconductors", "design": {"base": "Sn", "second": "Zn", "second_percent": 25, "third": "Ge", "third_percent": 11, "fourth": null, "fourth_percent": 0}, "nominal_atomic_percent": {"Ge": 4.0, "O": 63.64, "Sn": 23.27, "Zn": 9.09}, "method": "One cell of this glass, which learned potentials quenched from the melt and DFT then relaxed. One cell's values scatter about the glass's. Springs kept the hot anions from pairing. So fast a quench leaves more disorder than a real glass has, and the composition may really crystallise or unmix. VASP then calculated the cells in r²SCAN+rVV10 at one k-point, without spin. A cell counts as relaxed if no force is over 0.15 eV/Å. A learned potential proposes how the ions follow a strain or a field, and directions in which it slides are pinned. That can leave one cell's modulus a fifth too high. The moduli are Voigt's averages, an upper bound. Neighbours are counted within 1.32 times the cation's usual distance to its three nearest anions, and their means are over the cations. The mean bond length averages each kind of bond's median. The formation energy is from the elements' crystals and molecules, whose runs had their own cutoff and k-meshes, with no correction. The electrons' responses are plain r²SCAN's. ε∞ is from our DFT code, by perturbation theory on a 3×3×3 mesh, with the cells as VASP had relaxed them. The ions' part of κ is VASP's, with Born charges from a finite field at one k-point. The spectrum is VASP's, of independent electrons on a 3×3×3 mesh, with the empty bands raised by HSE06's shift. Tauc's line is fitted where α is 30,000 to 200,000 per cm, and no gap is given where it ends well below the cells' lowest transitions. The index is at 633 nm, from our DFT code's ε∞, with that spectrum's dispersion.", "check_against_measurements": {"summary": "Against measurements on dense films and bulk glasses of oxides and oxynitrides, this method's mean error, and its root-mean-square error in a change, were: density 1% low and 5% (45 cases); Young's modulus 18% low and 21% (29 cases); index 1% high and 3% (34 cases); dielectric constant κ 3% low and 37% (76 cases); Tauc gap 13% low and 23% (31 cases, and 1 with no value). Over amorphous materials of all sorts, they were 1% high and 2% for 50 bond lengths, and 1% high and 13% for 53 coordination numbers. No formation energy or thermal conductivity was compared. Those cases had ε∞ from VASP's finite field at one k-point, so the index and κ with our DFT code's ε∞ haven't been compared with measurements.", "properties": {"density": {"bar": "met", "least_change_taken_as_resolved": "12%"}, "Young's modulus": {"bar": "missed, with an error in a change of 21% (23% among films), against a bar of 11% and 64% for predicting no change", "least_change_taken_as_resolved": "26%"}, "refractive index": {"bar": "missed, with an error in a change of 4.1% among films, against a bar of 3.5% and 19% for predicting no change", "least_change_taken_as_resolved": "7%"}, "dielectric constant κ": {"bar": "missed, with an error in a change of 37% (45% among films), against a bar of 15% and 90% for predicting no change", "least_change_taken_as_resolved": "57%"}, "mean bond length": {"bar": "missed, with an error in a change of 2.7% among films, against a bar of 2% and 22% for predicting no change", "least_change_taken_as_resolved": "4%"}, "mean coordination number": {"bar": "missed, with an error in a change of 13% (15% among films), against a bar of 10% and 69% for predicting no change", "least_change_taken_as_resolved": "17%"}}}, "atoms_in_the_cell": {"Ge": 4, "O": 63, "Sn": 23, "Zn": 9}, "density_g_per_cm3": 6.105, "youngs_modulus_gpa": 98.634, "mean_coordination": 5.139, "mean_bond_length_angstrom": 2.017, "formation_energy_ev_per_atom": -1.69, "static_dielectric_constant": 13.171, "refractive_index": 2.098, "bulk_modulus_gpa": 97.171, "shear_modulus_gpa": 37.058, "electronic_dielectric_constant": 4.181, "hse06_gap_between_levels_at_gamma_ev": 2.45, "failures": [], "structure_from_the_learned_potential": {"cubic_cell_side_angstrom": 10.785, "positions_angstrom": {"Ge": [[1.148, 1.735, 5.591], [2.967, 0.915, 9.905], [0.905, 5.166, 1.625], [10.249, 4.54, 8.649]], "O": [[5.714, 2.65, 1.511], [5.671, 7.886, 2.621], [2.431, 10.105, 9.323], [9.358, 10.011, 0.691], [7.636, 0.296, 7.178], [5.357, 0.178, 5.916], [6.73, 5.427, 3.864], [4.113, 6.836, 10.612], [6.513, 5.399, 0.822], [1.314, 0.45, 4.24], [9.329, 0.692, 3.296], [4.052, 3.814, 5.17], [9.337, 5.498, 9.744], [9.287, 8.715, 2.977], [7.297, 8.277, 10.555], [9.944, 2.827, 8.841], [9.207, 10.056, 5.394], [8.054, 3.137, 3.08], [4.216, 4.999, 2.436], [3.496, 7.114, 4.48], [7.089, 3.067, 9.464], [10.304, 4.161, 1.429], [8.276, 7.148, 5.468], [3.081, 2.441, 3.077], [8.802, 1.87, 0.723], [0.229, 2.767, 4.323], [5.605, 7.545, 6.165], [9.323, 4.965, 4.378], [0.347, 8.149, 4.825], [5.191, 2.457, 7.368], [8.584, 2.282, 5.778], [2.778, 9.36, 6.382], [2.627, 7.346, 8.671], [4.316, 3.944, 10.181], [7.164, 0.249, 9.585], [5.114, 9.43, 8.346], [6.855, 4.711, 6.68], [9.853, 5.148, 7.056], [1.298, 5.094, 3.364], [0.975, 9.633, 2.223], [1.782, 5.692, 5.83], [0.536, 1.571, 1.455], [4.665, 1.138, 9.609], [3.887, 0.004, 3.38], [10.183, 8.181, 10.025], [8.323, 8.246, 7.896], [6.576, 5.994, 8.902], [0.49, 8.271, 7.36], [3.902, 9.512, 0.715], [0.306, 0.661, 6.687], [3.95, 4.916, 7.863], [6.502, 0.048, 1.289], [1.059, 6.828, 1.114], [1.069, 5.256, 8.997], [1.563, 1.841, 9.458], [3.17, 1.358, 0.822], [6.256, 2.215, 4.538], [8.991, 6.705, 1.546], [9.933, 0.109, 9.007], [2.197, 4.445, 0.64], [2.884, 1.52, 6.027], [6.814, 10.135, 3.738], [1.176, 3.277, 6.583]], "Sn": [[3.828, 3.324, 1.294], [3.868, 8.625, 9.7], [10.493, 1.53, 10.33], [6.815, 1.745, 0.097], [3.142, 5.183, 4.129], [5.12, 9.732, 2.254], [7.6, 3.875, 4.976], [3.029, 5.44, 9.596], [10.397, 8.206, 1.236], [7.431, 0.614, 5.224], [7.107, 6.697, 7.103], [2.029, 7.652, 5.889], [4.343, 1.74, 4.694], [8.149, 10.258, 2.226], [2.144, 0.626, 2.386], [5.736, 4.077, 8.471], [10.64, 9.922, 3.944], [7.851, 6.38, 10.62], [9.847, 2.565, 2.554], [5.815, 0.606, 8.008], [8.55, 9.496, 9.591], [0.14, 4.577, 5.415], [9.58, 8.346, 6.313]], "Zn": [[1.391, 10.169, 7.637], [8.485, 6.507, 3.443], [4.684, 9.187, 6.401], [5.049, 6.505, 1.425], [5.604, 7.012, 4.345], [9.355, 1.388, 7.446], [6.74, 4.205, 2.223], [0.677, 7.236, 9.042], [3.18, 3.413, 6.919]]}}, "structure_relaxed_by_dft": {"cubic_cell_side_angstrom": 10.789, "positions_angstrom": {"Ge": [[1.135, 1.736, 5.597], [2.968, 0.923, 9.901], [0.9, 5.168, 1.618], [10.26, 4.556, 8.639]], "O": [[5.709, 2.642, 1.507], [5.689, 7.893, 2.621], [2.43, 10.111, 9.331], [9.341, 10.007, 0.704], [7.644, 0.305, 7.182], [5.353, 0.184, 5.928], [6.73, 5.433, 3.866], [4.132, 6.836, 10.616], [6.517, 5.4, 0.822], [1.302, 0.452, 4.24], [9.314, 0.685, 3.299], [4.045, 3.815, 5.181], [9.351, 5.538, 9.72], [9.285, 8.704, 2.989], [7.301, 8.278, 10.551], [9.937, 2.843, 8.848], [9.211, 10.046, 5.403], [8.053, 3.14, 3.075], [4.229, 4.986, 2.437], [3.504, 7.12, 4.468], [7.09, 3.061, 9.463], [10.314, 4.142, 1.41], [8.281, 7.141, 5.468], [3.078, 2.44, 3.08], [8.804, 1.877, 0.721], [0.227, 2.77, 4.318], [5.607, 7.541, 6.178], [9.326, 4.968, 4.374], [0.36, 8.143, 4.813], [5.193, 2.458, 7.377], [8.604, 2.288, 5.775], [2.78, 9.367, 6.373], [2.63, 7.353, 8.685], [4.318, 3.937, 10.181], [7.167, 0.245, 9.593], [5.112, 9.436, 8.353], [6.865, 4.71, 6.68], [9.866, 5.178, 7.045], [1.302, 5.095, 3.359], [0.973, 9.635, 2.215], [1.783, 5.694, 5.83], [0.531, 1.558, 1.458], [4.671, 1.136, 9.614], [3.883, 0.003, 3.39], [10.208, 8.213, 10.03], [8.332, 8.253, 7.897], [6.58, 5.993, 8.906], [0.497, 8.259, 7.358], [3.895, 9.503, 0.733], [0.297, 0.653, 6.692], [3.956, 4.929, 7.866], [6.495, 0.047, 1.299], [1.055, 6.837, 1.118], [1.08, 5.25, 9.009], [1.565, 1.865, 9.462], [3.164, 1.351, 0.821], [6.26, 2.213, 4.544], [9.0, 6.707, 1.532], [9.948, 0.123, 9.03], [2.204, 4.454, 0.639], [2.875, 1.527, 6.032], [6.811, 10.131, 3.759], [1.156, 3.282, 6.592]], "Sn": [[3.826, 3.318, 1.288], [3.873, 8.63, 9.711], [10.499, 1.558, 10.334], [6.825, 1.745, 0.101], [3.149, 5.184, 4.126], [5.114, 9.736, 2.268], [7.602, 3.874, 4.973], [3.038, 5.443, 9.603], [10.397, 8.215, 1.236], [7.447, 0.618, 5.225], [7.117, 6.697, 7.108], [2.037, 7.654, 5.888], [4.342, 1.75, 4.707], [8.139, 10.241, 2.24], [2.144, 0.623, 2.392], [5.741, 4.08, 8.468], [10.641, 9.921, 3.947], [7.852, 6.381, 10.619], [9.845, 2.56, 2.555], [5.821, 0.609, 8.012], [8.561, 9.504, 9.595], [0.142, 4.581, 5.405], [9.591, 8.331, 6.311]], "Zn": [[1.392, 10.167, 7.641], [8.486, 6.498, 3.424], [4.691, 9.193, 6.403], [5.053, 6.509, 1.437], [5.615, 7.014, 4.351], [9.362, 1.396, 7.456], [6.72, 4.203, 2.228], [0.676, 7.233, 9.051], [3.164, 3.422, 6.937]]}}, "run_times": ["r²SCAN response to a field in our DFT code, 4 runs (99 atoms): 25 to 31 s each on one H100."]}